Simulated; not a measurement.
{"formula": "Cr2Pd9Au", "space_group": "P4/mmm", "property": "magnetocrystalline anisotropy and orbital moments", "method": {"name": "r²SCAN with spin–orbit coupling, in the projected form, by second variation, summed by tetrahedra", "program": "dft", "known_error": "On 20 ferromagnetic metals in our tests, given their measured structures and orders, it had the measured easy direction for 16 and the anisotropy constant within a factor of two for 10, but another order can reverse its sign. r²SCAN has no unique form for spins that can tilt. On 60 random magnets with small cells, in the DFT code but with smearing, older PAW data and coarser k-meshes, the spin–orbit part in its multicollinear form, which we trust less, differed from the projected form's by a median of 21%, and had the other sign for 6. In the projected form, second variation came within 10% of self-consistent runs for 56 of the 58 of those that had both."}, "notes": ["With so heavy an element, second variation can be a third off a self-consistent result.", "The anisotropy is for 0 K, and includes the dipolar energy. We haven't tested the orbital moments against measurements.", "The remaining notes are on the crystal's structure and ground state.", "r²SCAN puts the magnetic metals Cr, Fe and Co too low in energy beside many of their compounds, so one that has been made can seem unstable, most of all where that element is among its competing phases.", "r²SCAN can give a metal moments that are too large, or that the real one lacks, and can choose the wrong order."], "values": {"anisotropy_constant_MJ_per_m3": -0.55, "anisotropy_energy_meV_per_magnetic_atom": -0.31, "easy_plane_at_right_angles_to": "c", "direction_is_clear_of_the_k_point_error": true, "orbital_moments_μB": {"spins along c": {"Cr": 0.021}, "spins along a": {"Cr": 0.026}}}, "structure": {"cell": {"a": 3.913, "c": 11.754}, "sites": [["Cr", "2g", 0, 0, 0.3345], ["Pd", "1c", 0.5, 0.5, 0], ["Pd", "2e", 0, 0.5, 0.5], ["Pd", "2h", 0.5, 0.5, 0.3374], ["Pd", "4i", 0, 0.5, 0.174], ["Au", "1a", 0, 0, 0]], "relaxed_in": "r²SCAN", "starting_structure": "a calculated one from the Alexandria database"}, "ground_state": {"method": "r²SCAN", "program": "dft", "energy_above_hull_meV_per_atom": 1, "magnetic_order": "antiferromagnetic"}, "notes_on_the_results": {"notes": ["In the calculated order, spins are opposed in all of the Cr–Cr pairs at 3.89 Å and in all at 3.91 Å. The real crystal's pattern can be another.", "Spin–orbit coupling is added to the collinear state by second variation. In r²SCAN the spin moments within atomic spheres are Cr ±3.33 μB.", "The spins lie in the plane at right angles to c. Along c they cost 0.309 meV per magnetic atom more, so K = −0.55 MJ/m³, to within about 0.03 from the k-points and how they are summed.", "In meV per magnetic atom, the energy along a less that along c is made of −0.286 from spin–orbit coupling in second variation with smearing, −0.032 from removing the smearing and +0.010 from the dipolar fields between the atoms (without a sample's shape). Half the change in each element's spin–orbit energy is Cr +0.051, Pd −0.251, Au −0.112. That splits what two elements cause together equally between them, and would add up to the first part if second order were exact.", "Orbital moments are means over a site's atoms, projected on orthogonalised (Löwdin) atomic orbitals, in second variation, and positive where parallel to the atom's spin.", "The dipolar part is summed over the spin density of the run without spin–orbit coupling. It leaves out each atom's field on itself, taking an atom to be all the points that lie nearest to it. With touching spheres as the atoms, it would be +0.009 meV per magnetic atom, in place of +0.010.", "In its projected form, r²SCAN sees the spin density only along the direction that is being tested, so a tilt of the spins away from that direction has no exchange field.", "The finest k-mesh has 3,456 points. The directions' energies are summed on it by tetrahedra, which have no smearing but converge more slowly with the k-mesh. The density, the spin and orbital moments and the elements' shares have a Gaussian smearing of 0.1 eV. The PAW data and the cutoff, of 528 eV, are the defaults of the DFT code."]}, "run_times": {"this_property": ["r²SCAN single point (24 atoms, 128 k-points, spin-polarised): 68 s on 8 vCPUs (Intel Xeon).", "NumPy and SciPy, dipolar sum over the spin density: 19 s on 8 vCPUs (Intel Xeon).", "r²SCAN single point with force-theorem magnetic anisotropy, continued from the converged state, 3 runs (24 atoms, 128 k-points, spin-polarised): from 2.2 min to 15 min (3,456-point k-mesh for the non-self-consistent bands) on 8 vCPUs (Intel Xeon), summing to 25 min.", "Together these used 3.5 vCPU-hours."]}}